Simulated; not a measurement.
{"formula": "Na6Mg2(CO3)4(SO4)", "space_group": "Fd-3", "property": "effective masses", "method": {"name": "r²SCAN without spin–orbit coupling or phonons, as the bare bands' conductivity masses, averaged over each edge's carriers at 300 K", "program": "The DFT code and BoltzTraP2 26.3.1", "known_error": "We have no test on bands as narrow as its holes', whose masses depend strongly on the functional, and whose real carriers often hop as small polarons, while in our tests the electrons' masses of 12 semiconductors were 8% off HSE06's."}, "notes": ["The distance to the next band is the least at one k-point, among the states within 0.1 eV of the edge.", "The remaining notes are on the crystal's structure and ground state.", "The gap in r²SCAN is typically 20 to 30% too narrow, by our tests."], "caution": "The crystal's structure or ground state is in some doubt; see the notes after the results.", "values": {"electron_mass_mₑ": 0.68, "electron_density_of_states_mass_mₑ": 0.66, "effective_density_of_conduction_states_at_300_K_per_cm3": 1.4e+19, "conduction_bottom_at": "Γ", "distance_to_the_next_conduction_band_eV": 0.66, "hole_mass_mₑ": 16, "hole_density_of_states_mass_mₑ": 19, "effective_density_of_valence_states_at_300_K_per_cm3": 2e+21, "valence_top_at": "Γ", "distance_to_the_next_valence_band_eV": 0.0}, "structure": {"origin_choice": 2, "cell": {"a": 13.843}, "sites": [["Na", "48f", 0.4074, 0.125, 0.125], ["Mg", "16c", 0, 0, 0], ["C", "32e", 0.218, 0.218, 0.218], ["S", "8b", 0.625, 0.625, 0.625], ["O", "32e", 0.437, 0.437, 0.437], ["O", "96g", 0.0172, 0.1031, 0.2759]], "relaxed_in": "r²SCAN", "starting_structure": "a measured one from the Crystallography Open Database"}, "ground_state": {"method": "r²SCAN", "program": "dft", "energy_above_hull_meV_per_atom": 0, "magnetic_order": "none"}, "notes_on_the_results": {"notes": ["Three bands meet at the valence top, to within 5 meV.", "The remaining notes are on the crystal's structure and ground state.", "Learned potentials relaxed some other structures of this formula and put them higher, and DFT didn't calculate them, so one may still be lower."]}, "run_times": {"this_property": ["r²SCAN single point with band energies, 5 runs (58 atoms, 16 k-points): from 10 s (bands at 11 k-points) to 3.0 min (bands at 320 k-points) on 16 vCPUs (AMD EPYC), summing to 6.3 min.", "BoltzTraP2, band interpolation and Boltzmann transport (58 atoms, 9 bands, 72 irreducible k-points): 4 s on 4 vCPUs (AMD EPYC).", "Together these used 1.7 vCPU-hours."]}}